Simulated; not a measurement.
{"formula": "La2RhN3", "space_group": "Immm", "property": "optical response and colour of a metal", "method": {"name": "r²SCAN", "program": "dft", "known_error": "In our tests on 21 metals, its reflectance near 633 nm missed the measured one by 4 percentage points in the median, but by 19 to 28 in copper, TiN and AuAl₂, and in an earlier test by 38 in VN."}, "notes": ["The spectrum is that of independent particles, without local fields or spin–orbit coupling. The free electrons' damping isn't calculated, but taken as 0.1 eV. The transitions between bands are smeared by 0.1 eV, and their lifetimes, which would smooth peaks and dips, are left out.", "A reflectance is a flat surface's at normal incidence, and the colour is that of its mirror reflection in daylight. They and ε are means over polarisations. The film is free-standing and has that mean ε, and the sunlight is AM1.5G. The sphere is far smaller than the wavelength, and a value for a range is a mean over photon energy. The dip is the lowest clear local minimum from 390 to 750 nm, and its place is only rough.", "The lowest plasmon is taken as the first energy at which ε₁ rises through zero with an ε₂ under 2, or under 5 if that zero is sharp. The strongest peak of energy loss can lie far higher. Over 8 eV ε₁ often grazes zero, so the plasmon can be many eV wide, and another zero could have counted. Its energy hasn't been tested against measurement."], "caution": "Some of these results are doubtful; see the notes after them.", "structure": {"cell": {"a": 3.714, "b": 3.77, "c": 13.232}, "sites": [["La", "4i", 0, 0, 0.349], ["Rh", "2a", 0, 0, 0], ["N", "2d", 0.5, 0, 0.5], ["N", "4i", 0, 0, 0.1653]], "relaxed_in": "r²SCAN", "starting_structure": "a guess, made by putting other elements into another crystal's structure, and relaxing or resizing it with learned potentials"}, "values": {"unscreened_plasma_energy_of_free_electrons_eV": 3.75, "least_unscreened_plasma_energy_over_polarisations_eV": 1.18, "polarisation_of_plasmon_and_onset": "along b", "lowest_plasmon_eV": 12.38, "interband_onset_eV": null, "reflectance_percent": {"450 nm": 37, "550 nm": 33, "633 nm": 30, "650 nm": 30}, "permittivity_at_633_nm": {"ε1": 7.2, "ε2": 4.8}, "dip_in_reflectance": {"wavelength_nm": 640, "reflectance_percent": 30}, "interband_ε2": {"0.5 eV": 8.5, "0.75 eV": 5.5, "1 eV": 4.1, "1.25 eV": 4.9, "1.5 eV": 4.4, "2 eV": 4.8, "3 eV": 7.0, "5 eV": 10}, "colour_CIELAB": {"L*": 64, "a*": 0, "b*": -4, "C*": 4}, "sunlight_absorbed_by_an_opaque_piece_percent": 59, "daylight_through_a_10_nm_film_percent": 50, "width_of_hyperbolic_range_eV": 1.32, "absorption_of_a_small_sphere_in_water_um2_per_um3": {"400 to 700 nm": 16, "700 to 1350 nm": 7.3}, "mean_interband_ε2_from_800_to_2500_nm": 5.1}, "ground_state": {"method": "r²SCAN", "program": "dft", "energy_above_hull_meV_per_atom": 0, "magnetic_order": "none"}, "notes_on_the_results": {"notes": ["The free electrons' plasma energy is 3.75 eV (1.4 along a, 6.2 along b and 1.2 along c). The plasmon is given for light polarised along b, where the crystal conducts best. That polarisation's ε₁ first rises through zero at 1.93 eV, but with an ε₂ of 4.4 that is too damped to count as a plasmon. With such a loss a zero counts only if its width is under a fifth of its energy, and this one's width is 0.82 eV. The lowest zero that is sharp, or has little loss, is the plasmon at 12.38 eV.", "Up to 8 eV, the mean ε₂ of the transitions between bands has local peaks of 10 at 2.7 eV and 10 at 5.3 eV. For light polarised along b, the ε₂ of the transitions between bands is already over 1 at 0.3 eV, the lowest energy that is looked at, so no onset is given. A clear window, in which it stays under 1 just above the plasmon, is looked for only where the plasmon lies under 5 eV.", "At 633 nm, depending on the polarisation, it reflects 29% along a, 29% along b and 34% along c, a contrast of 5 points.", "Between 0.5 and 5 eV, a small sphere of it in water absorbs with its most prominent peak at 1.74 eV, where its cross-section for each volume is 25 μm² per μm³ and ε is −3.5 + 2.9i for the polarisation that absorbs most. The sphere's plasmon needs ε₁ near −3.5 and a small ε₂.", "From 0.44 eV to 1.76 eV the crystal is hyperbolic: ε₁ is negative for one polarisation and positive for another, and in both larger in size than ε₂. The loss matters least at 1.27 eV, where ε is 9.0 + 6.3i along a, −16 + 6.2i along b and 11 + 4.1i along c. Its lower end is set by the positive ε₁, and just beyond it ε is 7.8 + 8.0i along c. Its upper end is set by the negative ε₁, and just beyond it ε is −2.8 + 3.0i along b.", "Its free electrons move almost only along one direction. Such a metal often opens a gap by a Peierls distortion, which needs a larger cell or less symmetry than the relaxation allows. r²SCAN misplaces the f levels of La, so the transitions from or to them are unreliable."]}, "run_times": {"this_property": ["r²SCAN single point with independent-particle optics (6 atoms, 720 k-points, 58 empty bands, k·p interpolation between the k-points): 22 min on 4 vCPUs (AMD EPYC)."]}}